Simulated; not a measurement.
{"property": "hyperfine couplings of a paramagnetic defect, as ESR and ENDOR would see them", "host": "silicon", "formula": "Si", "defect": "B on a site of Si next to an interstitial Co", "symbol": "B_Si–Co_i", "charge": 0, "spin_S": "1", "method": "Every coupling is calculated by DFT, and not measured, in the plane-wave PAW program VASP 6.6.1 (a patched build), with the tensors as in Szász, Hornos, Marsman and Gali (Phys. Rev. B 88, 075202). Each is under its method's name: the screened hybrid HSE06; DD-PBE0, an unscreened hybrid with a share of 1/ε∞ = 0.089 of exact exchange (with ε∞ from HSE06 in our DFT code); the meta-GGA r²SCAN; or the GGA PBEsol. With less exact exchange a trapped carrier tends to spread further. The cell has 216 sites, on r²SCAN's lattice from our DFT code, with the Γ point alone, a cutoff of 400 eV and the PAW files B, Co_pv and Si_GW. The starting structure and the spin came from an earlier search over sites, shapes and spins, in r²SCAN and HSE06 in our DFT code. HSE06 relaxed it at that spin, aiming at forces under 0.05 eV/Å. Each method was then made self-consistent at that one structure and spin, from HSE06's orbitals. To show the one k-point's error, which is probably smaller in the hybrids, PBEsol was also run on a 2×2×2 Monkhorst–Pack mesh. The contact term includes VASP's perturbative term for the core's polarisation at B and Co, which VASP finds with a GGA's potential in every method. It leaves out the frozen core's polarisation at Si. No zero-field splitting is given, since this method can't give one for spins on heavier atoms or on separate anions. The calculation is scalar-relativistic, with no spin–orbit coupling, and so has no g shift and no orbital term. It has no vibrations either. Nuclear spins, moments and abundances are from EasySpin's table, after Stone (IAEA INDC(NDS)-0658 and 0650).", "lab_check": "For transition-metal guests' own nuclei, the method missed its check against 28 measured couplings: HSE06's median error in a coupling's size was 39%, with 8 within 30%. DD-PBE0's was 39%, r²SCAN's 51% and PBEsol's 48%. Even the 16 d³ and d⁵ ions of V to Fe, which have little orbital moment, were all too small in size in HSE06, by 30 to 57%. The 5 d⁷ and d⁸ ions of Co, Ni and Cu, whose orbital term is left out, were all too large, by 15 to 216%. For nuclei other than transition-metal guests' own, the method passed its check against 73 measured couplings of 45 centres: HSE06's median error in a coupling's size was 7%, with 65 within 30%. DD-PBE0's was 7%, r²SCAN's 10% and PBEsol's 19%. HSE06's median error in 16 measured quadrupole couplings' sizes was 8%, and 58 of 71 centres had the point group of their source's model. Signs weren't checked, and many of the measured values were read from abstracts or from others' tables. Another 8 measured centres have no finished calculation.", "known_error": "In tests in HSE06 on a few centres, the largest coupling of the atom with the most spin changed by up to 7% in a cell twice as large (5 centres, in SiC, AlN, Si₃N₄ and HfO₂), by up to 3% with a higher cutoff and finer grids (9 centres), and by under 1% when relaxed further (10). In the first two of those tests, weaker couplings changed by up to 11% and 6%. All of those were at the Γ point. For five more centres in smaller cells of InGaZnO₄, In₂O₃ and ZnO, three of them at a mean-value point, the higher cutoff and finer grids changed none by over 4%. In narrower gaps the spin reaches further, and the errors are larger: for Se⁺ in Si, in PBEsol, 512 sites on a mesh changed the nearest Si's coupling by about 20%, and a weaker one by over a factor of two. Each PAW file was tested on a few small radicals or free ions, against all-electron X2C in PySCF in the same functional, with the coupling's operator by our own code. Each isotope below has VASP's error in a for the worst test with s-like spin, and for the worst with pure p or d spin, whose a comes from polarisation alone, where there was such a test. Those errors are percentages of the all-electron HSE06 value, and a positive one lies on the side away from zero. With p or d spin, much of r²SCAN's and PBEsol's difference from HSE06 in a is this error in the core's treatment, so b and the atoms' spins compare the functionals more fairly. The field gradients weren't tested in that way. Quadrupole couplings of B, Zn, Ga, Ge and In may be somewhat off. Searching 61 defects again, with three times the random moves, found a lower state at 7 of their 183 stable charges (4%).", "definitions": "Couplings are for H = S·A·I, with the state's whole spin S, and include the sign of the isotope's magnetic moment. The isotropic part a is the contact term. The axial part b is half of the dipolar principal value of largest size, so an axial tensor has a + 2b along its axis and a − b across it. At g = 2, 28.0 MHz splits a line by 1 mT. Vzz is the electric field gradient's principal value of largest size, and η is |Vxx − Vyy|/|Vzz|. In the methods other than HSE06, b and Vzz are from the principal values whose axes lie nearest to HSE06's. An atom's spin is the net spin, in electrons, of all the space that is nearer to it than to any other atom, so a vacancy's is shared among its neighbours. The parts by angular momentum are those within its PAW sphere, which misses much of a diffuse orbital and can take in some of a neighbour's. Places are in Å from the defect's middle. They and the axes are in the Cartesian frame of the primitive cell below. A small v is a vacancy.", "notes": ["Spin lies in the d shell of Co. Except in high-spin d⁵ and octahedral d³, the missing orbital term can change its couplings by up to a factor of three, or even their sign."], "structure_in_HSE06": {"in_words": "One Co lies between the sites, with 1 B at 2.17 Å and 9 Si at 2.44 to 2.79 Å. One B lies on a 4-fold site of Si, with 4 Si at 2.09 to 2.15 Å and 1 Co at 2.17 Å. Those two atoms are 2.17 Å apart.", "atoms_as_element_x_y_z_spin": ["Co 0.63 0.63 -0.63 1.79", "B -0.63 -0.63 0.63 0.06", "Si -1.83 -1.83 1.83 0.00", "Si 0.58 0.58 1.93 -0.02", "Si 0.58 -1.93 -0.58 -0.02", "Si -1.93 0.58 -0.58 -0.02", "Si 2.06 2.06 0.73 0.03", "Si 2.06 -0.73 -2.06 0.03", "Si -0.73 2.06 -2.06 0.03", "Si 3.42 0.70 -0.70 0.00", "Si 0.70 0.70 -3.42 0.00", "Si 0.70 3.42 -0.70 0.00"]}, "spin_on_all_atoms_by_element": {"HSE06": {"B": 0.06, "Co": 1.79, "Si": 0.15}, "DD-PBE0": {"B": 0.08, "Co": 1.58, "Si": 0.34}, "r²SCAN": {"B": 0.09, "Co": 1.62, "Si": 0.3}, "PBEsol": {"B": 0.09, "Co": 1.29, "Si": 0.62}, "PBEsol on the mesh": {"B": 0.08, "Co": 1.33, "Si": 0.59}}, "isotopes": {"⁵⁹Co": {"I": "7/2", "γ/2π_MHz/T": 10.077, "Q_barn": 0.42, "natural_abundance_percent": 100.0, "tests_on_radicals": {"with pure d spin": {"all_electron_a_in_HSE06_MHz": -307, "VASP's_error_percent": {"HSE06": 6, "r²SCAN": 34, "PBEsol": 7}}}}, "¹¹B": {"I": "3/2", "γ/2π_MHz/T": 13.663, "Q_barn": 0.04059, "natural_abundance_percent": 80.1, "tests_on_radicals": {"with s-like spin": {"all_electron_a_in_HSE06_MHz": 375, "VASP's_error_percent": {"HSE06": 1, "r²SCAN": 2, "PBEsol": 4}}, "with pure p spin": {"all_electron_a_in_HSE06_MHz": -22.0, "VASP's_error_percent": {"HSE06": 99, "r²SCAN": -81, "PBEsol": 5}}, "VASP's_error_in_b_in_HSE06_percent": 2}}, "²⁹Si": {"I": "1/2", "γ/2π_MHz/T": -8.465, "natural_abundance_percent": 4.6832, "tests_on_radicals": {"with s-like spin": {"all_electron_a_in_HSE06_MHz": -416, "VASP's_error_percent": {"HSE06": 1, "r²SCAN": -5, "PBEsol": 2}}, "with pure p spin": {"all_electron_a_in_HSE06_MHz": -145, "VASP's_error_percent": {"HSE06": 3, "r²SCAN": -15, "PBEsol": 8}}, "VASP's_error_in_b_in_HSE06_percent": -1}}}, "about_the_shells": "No symmetry was imposed on the runs. The approximate point group has those of the crystal's operations that keep the nearby atoms within 0.07 Å (0.2 Å in a flexible network, if its bonds match), and the main spins and their couplings within 15%, in HSE06 or on a mesh if one was run. Spins and tensors are averaged over it, since the supercell and its k-point often have less symmetry than the defect. Where they split like nuclei by more than that, the group found is too low. A shell is the nuclei of one element that lie about as far from the defect's middle and whose principal values match within about 5% of the largest, by symmetry or by chance. Its values are their mean, and its place, neighbours and axis are those of one of them. Only the defect's own atoms, those with the most spin and the most strongly coupled are given, and none that lies nearly as close to the defect's image in the next cell. The values are for one frozen structure, whose spin can be gathered on fewer atoms than ESR finds. A real centre that hops or tunnels between like distortions shows their average, and one on another of the host's sites may differ.", "approximate_point_group": "C3v", "shells": [{"nucleus": "⁵⁹Co", "count": 1, "role": "the defect's own and the one with the most spin in HSE06", "place_Å": "0.63 0.63 -0.63", "neighbours": "1 B at 2.17 Å and 9 Si at 2.44 to 2.79 Å", "spin_on_each_atom": {"HSE06": 1.791, "DD-PBE0": 1.577, "r²SCAN": 1.619, "PBEsol": 1.287, "PBEsol on the mesh": 1.326}, "spin_in_its_sphere_in_HSE06": {"s": 0.008, "p": 0.01, "d": 1.779}, "isotropic_a_MHz": {"HSE06": -129, "DD-PBE0": -113, "r²SCAN": -97.8, "PBEsol": -93.9, "PBEsol on the mesh": -92.7}, "core's_part_of_a_in_HSE06_MHz": -227, "axial_b_MHz": {"HSE06": 5.96, "DD-PBE0": 6.42, "r²SCAN": 4.38, "PBEsol": 8.3, "PBEsol on the mesh": 6.42}, "principal_values_in_HSE06_MHz": [-134, -134, -117], "axis_of_b_in_HSE06": "0.58 0.58 -0.58", "quadrupole_coupling_eQVzz/h_MHz": {"PBEsol": 2.25, "PBEsol on the mesh": -1.87}, "η_in_HSE06": 0.0}, {"nucleus": "¹¹B", "count": 1, "role": "the defect's own", "place_Å": "-0.63 -0.63 0.63", "from_the_nearest_atom_with_the_most_spin_Å": 2.17, "neighbours": "4 Si at 2.09 to 2.15 Å and 1 Co at 2.17 Å", "spin_on_each_atom": {"HSE06": 0.061, "DD-PBE0": 0.079, "r²SCAN": 0.085, "PBEsol": 0.094, "PBEsol on the mesh": 0.085}, "spin_in_its_sphere_in_HSE06": {"s": 0.002, "p": 0.034}, "isotropic_a_MHz": {"HSE06": 2.12, "DD-PBE0": 0.94, "r²SCAN": 7.13, "PBEsol": 0.0, "PBEsol on the mesh": 0.34}, "core's_part_of_a_in_HSE06_MHz": -3.15, "axial_b_MHz": {"HSE06": 0.74, "DD-PBE0": 0.12, "r²SCAN": 0.06, "PBEsol": -0.44, "PBEsol on the mesh": -0.23}, "principal_values_in_HSE06_MHz": [3.61, 1.37, 1.37], "axis_of_b_in_HSE06": "0.58 0.58 -0.58", "quadrupole_coupling_eQVzz/h_MHz": {"HSE06": -0.47, "DD-PBE0": -0.52, "r²SCAN": -0.52, "PBEsol": -0.57, "PBEsol on the mesh": -0.55}, "η_in_HSE06": 0.0}, {"nucleus": "²⁹Si", "count": 3, "place_Å": "3.42 0.70 -0.70", "from_the_nearest_atom_with_the_most_spin_Å": 2.79, "neighbours": "4 Si at 2.36 to 2.39 Å and 1 Co at 2.79 Å", "spin_on_each_atom": {"HSE06": -0.002, "DD-PBE0": 0.007, "r²SCAN": 0.002, "PBEsol": 0.015, "PBEsol on the mesh": 0.016}, "spin_in_its_sphere_in_HSE06": {"s": 0.002, "p": -0.004, "d": 0.002}, "isotropic_a_MHz": {"HSE06": -11.8, "DD-PBE0": -12.5, "r²SCAN": -11.9, "PBEsol": -11.2, "PBEsol on the mesh": -13.0}, "axial_b_MHz": {"HSE06": -0.86, "DD-PBE0": -1.41, "r²SCAN": -1.31, "PBEsol": -1.78, "PBEsol on the mesh": -1.72}, "principal_values_in_HSE06_MHz": [-13.6, -11.4, -10.5], "axis_of_b_in_HSE06": "1.00 -0.04 0.04"}, {"nucleus": "²⁹Si", "count": 3, "place_Å": "-0.73 2.06 -2.06", "from_the_nearest_atom_with_the_most_spin_Å": 2.44, "neighbours": "4 Si at 2.36 to 2.41 Å and 1 Co at 2.44 Å", "spin_on_each_atom": {"HSE06": 0.032, "DD-PBE0": 0.043, "r²SCAN": 0.046, "PBEsol": 0.048, "PBEsol on the mesh": 0.046}, "spin_in_its_sphere_in_HSE06": {"s": 0.002, "p": 0.019, "d": -0.003}, "isotropic_a_MHz": {"HSE06": -7.16, "DD-PBE0": -6.11, "r²SCAN": -12.7, "PBEsol": -5.54, "PBEsol on the mesh": -5.35}, "axial_b_MHz": {"HSE06": 1.01, "DD-PBE0": 1.59, "r²SCAN": 1.69, "PBEsol": 1.89, "PBEsol on the mesh": 1.8}, "principal_values_in_HSE06_MHz": [-8.92, -7.43, -5.14], "axis_of_b_in_HSE06": "0.70 -0.51 0.51"}, {"nucleus": "²⁹Si", "count": 3, "place_Å": "4.78 2.07 -2.07", "from_the_nearest_atom_with_the_most_spin_Å": 4.63, "neighbours": "4 Si at 2.35 to 2.37 Å", "spin_on_each_atom": {"HSE06": 0.009, "DD-PBE0": 0.012, "r²SCAN": 0.012, "PBEsol": 0.015, "PBEsol on the mesh": 0.015}, "spin_in_its_sphere_in_HSE06": {"s": 0.001, "p": 0.003}, "isotropic_a_MHz": {"HSE06": -5.18, "DD-PBE0": -5.31, "r²SCAN": -5.99, "PBEsol": -4.72, "PBEsol on the mesh": -5.93}, "axial_b_MHz": {"HSE06": -0.67, "DD-PBE0": -0.92, "r²SCAN": -0.89, "PBEsol": -1.09, "PBEsol on the mesh": -1.03}, "principal_values_in_HSE06_MHz": [-6.52, -4.6, -4.42], "axis_of_b_in_HSE06": "0.65 0.54 -0.54"}, {"nucleus": "²⁹Si", "count": 6, "place_Å": "-3.33 -0.65 -2.04", "from_the_nearest_atom_with_the_most_spin_Å": 4.4, "neighbours": "4 Si at 2.35 to 2.37 Å", "spin_on_each_atom": {"HSE06": 0.005, "DD-PBE0": 0.008, "r²SCAN": 0.008, "PBEsol": 0.012, "PBEsol on the mesh": 0.011}, "spin_in_its_sphere_in_HSE06": {"s": 0.001, "p": 0.002}, "isotropic_a_MHz": {"HSE06": -4.27, "DD-PBE0": -4.49, "r²SCAN": -4.93, "PBEsol": -3.93, "PBEsol on the mesh": -5.17}, "axial_b_MHz": {"HSE06": -0.45, "DD-PBE0": -0.7, "r²SCAN": -0.67, "PBEsol": -1.01, "PBEsol on the mesh": -0.86}, "principal_values_in_HSE06_MHz": [-5.16, -3.9, -3.75], "axis_of_b_in_HSE06": "0.67 0.52 0.52"}, {"nucleus": "²⁹Si", "count": 3, "place_Å": "4.79 -0.66 0.66", "from_the_nearest_atom_with_the_most_spin_Å": 4.54, "neighbours": "4 Si at 2.35 to 2.36 Å", "spin_on_each_atom": {"HSE06": 0.005, "DD-PBE0": 0.008, "r²SCAN": 0.008, "PBEsol": 0.009, "PBEsol on the mesh": 0.01}, "spin_in_its_sphere_in_HSE06": {"s": 0.001, "p": 0.002}, "isotropic_a_MHz": {"HSE06": -3.67, "DD-PBE0": -3.78, "r²SCAN": -4.12, "PBEsol": -3.28, "PBEsol on the mesh": -4.35}, "axial_b_MHz": {"HSE06": -0.45, "DD-PBE0": -0.63, "r²SCAN": -0.6, "PBEsol": -0.71, "PBEsol on the mesh": -0.7}, "principal_values_in_HSE06_MHz": [-4.57, -3.29, -3.16], "axis_of_b_in_HSE06": "0.69 -0.51 0.51"}, {"nucleus": "²⁹Si", "count": 1, "place_Å": "-1.83 -1.83 1.83", "from_the_nearest_atom_with_the_most_spin_Å": 4.26, "neighbours": "1 B at 2.09 Å and 3 Si at 2.39 Å", "spin_on_each_atom": {"HSE06": -0.002, "DD-PBE0": -0.001, "r²SCAN": -0.002, "PBEsol": 0.003, "PBEsol on the mesh": 0.002}, "spin_in_its_sphere_in_HSE06": {"s": -0.001, "p": -0.002, "d": 0.001}, "isotropic_a_MHz": {"HSE06": 4.23, "DD-PBE0": 3.95, "r²SCAN": 4.37, "PBEsol": 3.57, "PBEsol on the mesh": 3.49}, "axial_b_MHz": {"HSE06": -0.19, "DD-PBE0": -0.22, "r²SCAN": -0.21, "PBEsol": -0.22, "PBEsol on the mesh": -0.15}, "principal_values_in_HSE06_MHz": [4.42, 4.42, 3.86], "axis_of_b_in_HSE06": "0.58 0.58 -0.58"}], "agreement_between_methods": {"about": "Each is against HSE06. The overlap is 1 − Σ|s − s′|/Σ(|s| + |s′|) over all atoms, and is 1 where their spins are the same. The counts and the mean are over the shells above that have a principal value of 5 MHz or more in HSE06, and the mean is of the changes' sizes, in the principal value whose axis lies nearest to that of HSE06's largest.", "DD-PBE0": {"overlap_of_the_atoms'_spins": 0.9, "shells_with_the_same_sign_of_a": "5 of 5", "same_strongest_shell": true, "mean_change_in_the_largest_principal_value_percent": 10}, "r²SCAN": {"overlap_of_the_atoms'_spins": 0.92, "shells_with_the_same_sign_of_a": "5 of 5", "same_strongest_shell": true, "mean_change_in_the_largest_principal_value_percent": 29}, "PBEsol": {"overlap_of_the_atoms'_spins": 0.76, "shells_with_the_same_sign_of_a": "5 of 5", "same_strongest_shell": true, "mean_change_in_the_largest_principal_value_percent": 11}}, "host_crystal": {"space_group": "Fd-3m", "primitive_cell_Å": ["0.0000 2.7221 -2.7221", "-2.7221 -2.7221 0.0000", "0.0000 2.7221 2.7221"], "supercell_matrix": [[-3, -6, -3], [-3, 0, 3], [-3, 0, -3]], "nearest_image_Å": 16.3}, "run_times": ["a rough start in PBEsol or PBEsol+U, an HSE06 relaxation, and the couplings in HSE06 and then in the three other methods, and in PBEsol on a mesh, in VASP (217 atoms): 21,800 s on 32 vCPUs (AMD EPYC)."]}